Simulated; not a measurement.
{"formula": "La3Se4", "space_group": "I-43d", "property": "relaxed structure and ground state", "method": {"name": "BEEF-vdW", "program": "VASP 6.6.1", "in_general": "The crystal is relaxed with density functional theory in VASP, a plane-wave PAW code, using BEEF-vdW, a nonlocal van der Waals functional that was trained on molecules, solids and surfaces, with spin. DFT starts from a learned potential's guess (PET-MAD or PET-OMat) where that lies near the starting structure, and from the starting structure too where the guess goes far. A few collinear magnetic orders are tried wherever a moment survives, and the relaxation keeps the starting symmetry unless such an order lowers it. All this is at 0 K, for perfectly ordered crystals, without zero-point energy, spin–orbit coupling or a Hubbard U. VASP gives the energies, forces and stresses, and our own optimiser moves the atoms and the cell, with the stress corrected for the finite cutoff.", "caveats": ["The ground state's runs didn't search the filling of the open d or f shell, so a state of lower energy, perhaps with a gap, may have been missed."]}, "structure": {"cell": {"a": 9.165}, "sites": [["La", "12a", 0.375, 0, 0.25], ["Se", "16c", 0.0739, 0.0739, 0.0739]], "relaxed_in": "BEEF-vdW", "starting_structure": "a measured one from the Crystallography Open Database", "before_relaxation": {"space_group": "I-43d", "cell": {"a": 9.06}, "sites": [["La", "12a", 0.375, 0, 0.25], ["Se", "16c", 0.075, 0.075, 0.075]]}}, "values": {"volume_Å3_per_atom": 27.49, "density_g_per_cm3": 6.32, "formation_energy_eV_per_atom": -2.028, "band_gap_eV": 0.0, "magnetic_order": "ferromagnetic", "net_spin_moment_μB_per_formula_unit": 0.5, "largest_atomic_spin_moment_μB": 0.09}, "measured": ["Measured at an unlisted temperature: a = 9.060 Å (Solid Compound of Transition Elements, Int. Conference Stuttgart 1979, page 114, 1973; COD 1537932). The relaxed volume is 3.5% larger. In the measured cell, the relaxed fractional coordinates put every atom within 0.02 Å of its measured place."], "notes_on_the_results": {"notes": ["Relaxed La₃Se₄: space group I-43d, 14 atoms in the primitive cell, 27.49 Å³ per atom, 6.32 g/cm³", "Neighbours: La has 8 Se (4 at 3.08 and 4 at 3.27 Å). Se has 6 La (3 at 3.08 and 3 at 3.27 Å).", "Formation energy: −2.028 eV per atom, from double hcp La (space group P6_3/mmc) and trigonal Se (space group P3_121).", "Magnetism: undecided, since the lowest states are too close to rank with confidence. One has no moments, and the results here are for another, which is ferromagnetic, with a net moment of 0.50 μB per formula unit (μ₀M = 0.030 T). The pairs that Se bridges at over 140° are La–Se–La at 6.27 Å (163°). The moments within atomic spheres, whose radii are about 0.4 of each atom's shortest bond and so grow with it, are La 0.09 μB. DFT often gives a metal weak moments that the real one lacks, so these may not be real.", "This is the lowest state found from two collinear starts. On the structure relaxed from parallel spins, rougher runs with fewer k-points give the states these energies in meV per La: parallel, −3.2; no moments, 0. With the full k-points, and relaxed only where that promised a gain, the best other state lies 0.5 meV per La higher.", "Band gap (BEEF-vdW): none, so it is a metal. The density of states at the Fermi level, averaged over about 0.1 eV, is 1.09 per eV per atom. Its spin polarisation is 23%, in favour of the majority spin."]}, "run_times": {"this_calculation": ["VASP, BEEF-vdW single point, 5 runs (14 atoms): from 52 s (4×4×4 k-mesh, light settings) to 4.7 min (5×5×5 k-mesh, spin-polarised) on 16 vCPUs, summing to 11 min.", "The learned potential PET-OMat, finite-difference Hessian to precondition DFT's relaxation (14 atoms): 8 s on 4 vCPUs (Intel Xeon).", "VASP, BEEF-vdW relaxation (14 atoms, 4×4×4 k-mesh, 3 steps): 3.7 min on 16 vCPUs (AMD EPYC).", "VASP, BEEF-vdW single point with band energies (14 atoms, 5×5×5 k-mesh, bands at 32 k-points, spin-polarised): 10 min on 16 vCPUs (AMD EPYC).", "Together these used 6.6 vCPU-hours."]}}